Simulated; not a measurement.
{"fragment": "cyclo[CH(SiI)CHCHCHCH]", "formula": "SiC5H5I", "face": "CoSi(100)", "about": "Part of a network of reactions for the thermal atomic layer deposition of CoSi on itself. The slab was cut from the crystal at rev-vdW-DF2's lattice (a = 4.419 Å), and is 7.5 Å thick, with its lowest 50% of atoms held and Co and Si outermost. In rev-vdW-DF2 it had the lowest surface energy, by only 1 to 3%, of 29 endings of 6 low-index faces that aren't polar, each in its smallest cell, at chemical potentials midway between those of the film's equilibria with its two neighbouring solids. In rev-vdW-DF2's tests of this slab with Cl, CO and an adatom, a finer k-mesh than the energies' moved an energy of adsorption by up to 0.008 eV (0.5%), a wider cell (where the site was the same) by 0.005 eV (0.3%), and more held layers by 0.01 eV (0.7%), where the percentages are of those energies' mean size. The clean slab has no moment in rev-vdW-DF2, but r²SCAN+rVV10 has a magnetic state that is 20 meV an atom lower, which isn't used.", "method": "Plane-wave PAW DFT. rev-vdW-DF2 made the structures and vibrations, from starts that learned potentials proposed, and r²SCAN+rVV10, optB88-vdW and RPBE are single points on those structures. optB88-vdW is close kin to rev-vdW-DF2, so their agreement shows little, and RPBE has no dispersion, so it binds large fragments too weakly. A star marks what is adsorbed. Each fragment is alone in its cell on a clean face, where a film that grows is crowded and rough. Energies are electronic, with no zero-point energy unless they say so. The slab is Co48Si48, with its lowest 48 atoms held, in a cell of 1.17 nm² by 25 Å, with a dipole correction. Its k-mesh is 2×2 shifted for structures and 3×3 for energies, which are extrapolated from a Gaussian smearing of 0.2 eV. Each energy had a search for lower electronic states. rev-vdW-DF2's also tested for a magnet, and the other methods have spin only where it found one. Free molecules and solids were relaxed in rev-vdW-DF2 too, in cells and meshes of their own, and each method has one cutoff for them and the slab. Atoms count as bonded within 1.22 times the sum of their covalent radii plus 0.1 Å, and hollows of different stacking aren't told apart. Wavenumbers are with the slab held still, so by the reduced mass the stretch of a bond to one of its atoms is too low, by up to about half where that atom is much the lighter.", "search": "The learned potential PET-MAD relaxed 112 starts, which were made by docking it at random sites. It then tried 96 changes to the lowest. Another learned potential relaxed 144 more starts. DFT relaxed 5 of the proposed structures.", "known_errors": ["Against 9 binding energies of H, O and small molecules on Ru, Rh and Ir, derived from measurements, the mean absolute error was 0.33 eV (29% of the mean size) in rev-vdW-DF2, 0.49 (43%) in r²SCAN+rVV10, 0.33 (29%) in optB88-vdW and 0.29 (25%) in RPBE. In rev-vdW-DF2, all of them were too strong. RPBE's error is mostly that of NH₃ and two alkanes, which it binds too weakly or not at all. In rev-vdW-DF2, 7 differences between them of over 0.2 eV (0.61 on average) were 25% off, and 100% had the right sign. So rev-vdW-DF2 missed our pass mark (0.2 eV and 25%, with differences under 50% off and 85% right in sign). Trends between faces are barely tested. No measured case had a halogen, a precursor or a large ligand, or was on Mo or a compound.", "A random 75 early fragments were searched again, about three times as hard and from another seed. In rev-vdW-DF2 that found a state over 0.1 eV lower (3% of a mean formation energy) in 6 of them, by at most 0.8 eV. The larger ones among them had had about 50 to 65 starts on PET-MAD, where later ones have 112."], "first_starts_that_became_something_else_on_PET-MAD": {"[I][Si]1[CH]2[CH][CH][CH][CH]21*": 24, "cyclo[CH(Si)CHCHCHCH]* + I*": 13, "[CH]1[CH][CH]2[Si][CH]2[CH]1* + I*": 1, "(Cp)* + I* + Si*": 1, "others": 2}, "formation_energy_eV": {"reaction": "HI(g) + SiH4(g) + 5 CH4(g) → cyclo[CH(SiI)CHCHCHCH]* + 10 H2(g)", "rev-vdW-DF2": 2.56, "r²SCAN+rVV10": 3.06, "optB88-vdW": 2.79, "RPBE": 5.08, "range": "2.52 eV, 75% of their mean size (0.50 eV without RPBE)", "signs": "agree"}, "in_rev-vdW-DF2": {"bonded": "I to 1 Co; Si to 2 Co and 2 Si; C to 1 Si; C to 1 Co (×3)", "bonds_to_the_slab_Å": {"I1–Co(s)": [2.64], "Si2–Co(s)": [2.2, 2.35], "Si2–Si(s)": [2.65, 2.68], "C5–Si(s)": [1.97], "C7–Co(s)": [2.13], "C9–Co(s)": [2.03], "C11–Co(s)": [2.24]}, "own_bonds_Å": {"I1–Si2": 2.71, "Si2–C3": 1.91, "C3–C5": 1.55, "C5–C7": 1.51, "C7–C9": 1.43, "C3–C11": 1.51, "C9–C11": 1.42}, "bader_charge_e": -0.55, "bader_charges_e": {"I1": -0.33, "Si2": 1.05, "C3": -0.6, "C5": -0.54, "C7": -0.14, "C9": -0.1, "C11": -0.1}, "work_function_eV": {"clean": 4.79, "with_it": 4.28}, "d_band_centre_of_the_bonded_atoms_when_clean_eV": -1.12, "largest_move_of_a_slab_atom_Å": 0.32, "poses_and_their_eV_above_it_on_the_structures_mesh": [["I to 1 Co; Si to 2 Co and 2 Si; C to 1 Si; C to 1 Co (×3)", 0.0], ["I to 1 Co; Si to 2 Co and 2 Si; C to 1 Co (×2)", 0.02], ["I to 1 Co; Si to 2 Co and 2 Si; C to 1 Co (×2)", 0.14], ["I to 1 Co; Si to 2 Co and 3 Si; C to 1 Co (×2)", 0.18], ["I to 1 Co; Si to 2 Co and 2 Si; C to 1 Co (×3); C to 1 Si", 0.2]], "structure_Å": "I1 0.00 0.00 2.47; Si2 -2.26 -1.01 1.36; C3 -3.74 -0.52 2.46; H4 -3.52 -0.62 3.54; C5 -4.84 -1.51 2.00; H6 -4.92 -2.43 2.60; C7 -6.08 -0.65 1.91; H8 -7.08 -1.08 2.00; C9 -5.77 0.71 2.22; H10 -6.47 1.49 2.51; C11 -4.36 0.82 2.15; H12 -3.82 1.76 2.31; Co(s) 0.85 0.32 0.00; Co(s) -2.86 -0.23 -0.77; Si(s) -0.69 -1.16 -0.80; Si(s) -4.42 -1.91 0.12; Co(s) -2.16 -2.70 -0.04; Co(s) -5.47 0.50 0.23"}, "run_times": ["a search for a fragment's poses with the learned potential PET-MAD (108 atoms): 974 s on 16 vCPUs (AMD EPYC).", "relaxations with a learned potential, and not DFT (108 atoms): 21 s on one shared H100.", "rev-vdW-DF2 relaxation of a slab, 6 runs (96 to 108 atoms): 26 to 240 s each on 16 vCPUs (AMD EPYC).", "rev-vdW-DF2 single point on a slab, with a search for lower electronic states, 4 runs (96 to 108 atoms): 18 to 760 s each on 16 vCPUs (AMD EPYC).", "r²SCAN+rVV10 single point on a slab, with a search for lower electronic states, 2 runs (96 to 108 atoms): 173 to 237 s each on 16 vCPUs (AMD EPYC).", "optB88-vdW single point on a slab, with a search for lower electronic states, 2 runs (96 to 108 atoms): 42 to 79 s each on 16 vCPUs (AMD EPYC).", "RPBE single point on a slab, with a search for lower electronic states, 2 runs (96 to 108 atoms): 36 to 77 s each on 16 vCPUs (AMD EPYC).", "rev-vdW-DF2 force constants of an adsorbate by finite differences in the DFT code, 2 runs (108 atoms): 584 to 876 s each on 16 vCPUs (AMD EPYC)."]}